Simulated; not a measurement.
{"formula": "HfMnPt2", "space_group": "P4/mmm", "property": "Bader charges", "method": {"name": "r²SCAN, with Bader's analysis of the density", "program": "our DFT code", "known_error": "In our tests on over 100 crystals, our DFT code's and VASP's mean charges of an element differed by 0.01 e in the median, and by about 0.3 e at most, in perchlorates, where our DFT code's match a calculation with all the electrons."}, "notes": ["A Bader charge is not an oxidation state: in a salt it's usually smaller, and in an alloy it also counts how the atoms share the space.", "Our own script averages the atoms' charges, and gives any maximum of the density on a bond between two like atoms of a non-metal or metalloid to those atoms.", "Electrons between the atoms, as in an electride, count as an atom's unless the density has a maximum there.", "The values leave out spin–orbit coupling.", "The remaining notes are on the crystal's structure and ground state.", "r²SCAN can give a metal moments that are too large, or that the real one lacks, and can choose the wrong order."], "structure": {"cell": {"a": 3.401, "c": 5.732}, "sites": [["Hf", "1a", 0, 0, 0], ["Mn", "1b", 0, 0, 0.5], ["Pt", "2h", 0.5, 0.5, 0.2561]], "relaxed_in": "r²SCAN", "starting_structure": "a calculated one from the Alexandria database"}, "values": {"mean_charges_e": {"Hf": 1.86, "Mn": 0.84, "Pt": -1.35}, "mean_basin_volumes_Å3": {"Hf": 12.2, "Mn": 11.2, "Pt": 21.4}}, "ground_state": {"method": "r²SCAN", "program": "our DFT code", "energy_above_hull_meV_per_atom": 67, "magnetic_order": "ferromagnetic"}, "run_times": {"this_property": ["Our DFT code, r²SCAN single point with Bader charges (4 atoms, 3,136 k-points, spin-polarised): 2.1 min on 4 vCPUs (Intel Xeon)."]}}